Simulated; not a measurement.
{"formula": "Ni3Pt", "space_group": "Pm-3m", "property": "surface energy and work function", "of": {"face": "(1 1 1)", "termination": "Ni3Pt, with Ni3Pt at 2.09 Å beneath it as cut"}, "method": {"name": "r²SCAN on a slab", "program": "dft", "known_error": "In our r²SCAN tests on four faces of Fe and Ni, work functions were 0.25 to 1.0 eV too low, and Fe's mean surface energy matched measurement; other magnets' are untested."}, "notes": ["The slab was started in the crystal's magnetic order, and no other was tried at the face.", "The surface stress is rough: in our test on one face of a metal, it went from 0.8 to 1.9 N/m with the mesh and the thickness.", "The moments are sizes, for each element's outermost atoms, however deep those lie. Each is within a sphere whose radius is about 0.4 of its atom's shortest bond, so a change in that bond at the face changes the value by that alone.", "The cut breaks 26.4 Ni–Ni (2.56 Å) and 26.4 Ni–Pt (2.56 Å) bonds per nm², for the two new faces together.", "The slab is bare and stoichiometric. A learned potential (PET-OMat) chose its cut and starting positions, from which r²SCAN relaxed it. A reconstruction may have been missed, and no other thickness was tried.", "The values leave out spin–orbit coupling.", "The remaining notes are on the crystal's structure and ground state.", "r²SCAN can give a metal moments that are too large, or that the real one lacks, and can choose the wrong order."], "structure": {"cell": {"a": 3.623}, "sites": [["Ni", "3c", 0, 0.5, 0.5], ["Pt", "1a", 0, 0, 0]], "relaxed_in": "r²SCAN", "starting_structure": "a calculated one from the Materials Project", "slab": {"atoms": 20, "thickness_A": 10.5, "surface_cell": {"a": 5.12, "b": 5.12, "gamma": 60.0}}}, "values": {"surface_energy_J_per_m2": 1.86, "work_function_eV": 4.91, "tensile_surface_stress_averaged_over_directions_N_per_m": 2.2, "outer_atoms_move_out_from_slab_middle_A": {"Pt": 0.01, "Ni": -0.03}, "moment_within_spheres_of_topmost_atoms_μB": {"Pt": 0.32, "Ni": 0.97}, "their_moment_within_spheres_in_the_crystal_μB": {"Pt": 0.36, "Ni": 0.9}}, "ground_state": {"method": "r²SCAN", "program": "dft", "energy_above_hull_meV_per_atom": 0, "magnetic_order": "ferromagnetic"}, "run_times": {"this_property": ["The learned potential PET-OMat, first guess at the structure, which DFT may not use (4 atoms): 12 s on 4 vCPUs (AMD EPYC).", "The learned potential PET-OMat, screening and relaxations of candidate slabs, 3 runs (at most 96 atoms): from 25 s (1 face) to 78 s (8 faces) on 16 vCPUs, summing to 2.1 min.", "r²SCAN relaxation in a fixed cell, 3 runs (spin-polarised, cell with vacuum, 4 steps): from 2.0 min (20 atoms, 64 k-points) to 22 min (16 atoms, 80 k-points) on 16 vCPUs, summing to 28 min.", "r²SCAN relaxation in a fixed cell (32 atoms, 40 k-points, spin-polarised, cell with vacuum, 5 steps): 66 min on 32 vCPUs (AMD EPYC).", "r²SCAN single point, 4 runs (spin-polarised): from 2.2 min (20 atoms, 121 k-points, cell with vacuum) to 10 min (32 atoms, 88 k-points, cell with vacuum) on 16 vCPUs, summing to 25 min.", "r²SCAN single point, 3 runs (4 atoms, spin-polarised): from 75 s (4,050 k-points) to 4.8 min (4,290 k-points) on 4 vCPUs, summing to 9.4 min.", "r²SCAN single point (16 atoms, 165 k-points, spin-polarised, cell with vacuum): 15 min on 32 vCPUs (AMD EPYC).", "r²SCAN single point, with its SCF unconverged (16 atoms, 165 k-points, spin-polarised, cell with vacuum): 13 min on 16 vCPUs (Intel Xeon).", "r²SCAN relaxation in a fixed cell, with its SCF unconverged (32 atoms, 40 k-points, spin-polarised, cell with vacuum, 1 step): 21 min on 16 vCPUs (Intel Xeon).", "Together these used 68 vCPU-hours.", "These runs were for 4 cuts of its faces together."]}}